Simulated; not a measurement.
{"formula": "Zr6MnGe2", "space_group": "P-62m", "property": "magnetic ordering temperature, exchange couplings and magnons", "method": {"name": "r²SCAN linear response, with a classical Monte Carlo", "program": "The DFT code and UppASD 6.0.2"}, "notes": ["The spins are turned slightly, with all the electrons free to relax, and the energy is mapped on E = −Σ J e·e over pairs of unit vectors, so a positive J favours parallel spins.", "The Curie–Weiss temperature is much rougher than an ordering temperature, and can have the wrong sign where couplings compete.", "A coupling's neighbours are the number of such pairs that an atom of its first site has, on average.", "An element's sites are numbered as they come in the structure.", "The remaining notes are on the crystal's structure and ground state.", "r²SCAN can give a metal moments that are too large, or that the real one lacks, and can choose the wrong order."], "values": {"curie_temperature_K": 304, "mean_field_temperature_K": 451, "curie_weiss_temperature_K": 451, "model_keeps_the_order": true, "magnon_bandwidth_meV": 168, "spin_wave_stiffness_meV_Å2": 572, "exchange_stiffness_pJ_per_m": 2.9, "mean_spins_with_what_they_induce_μB": {"Mn": 2.28}, "chief_couplings": [{"pair": "Mn–Mn", "distance_Å": 3.75, "neighbours": 2, "J_meV": 36.3}, {"pair": "Mn–Mn", "distance_Å": 7.48, "neighbours": 6, "J_meV": 1.5}, {"pair": "Mn–Mn", "distance_Å": 7.5, "neighbours": 2, "J_meV": 4.1}, {"pair": "Mn–Mn", "distance_Å": 8.36, "neighbours": 12, "J_meV": 1.1}, {"pair": "Mn–Mn", "distance_Å": 10.59, "neighbours": 12, "J_meV": 0.7}, {"pair": "Mn–Mn", "distance_Å": 11.25, "neighbours": 2, "J_meV": 2.6}]}, "structure": {"cell": {"a": 7.475, "c": 3.752}, "sites": [["Zr", "3f", 0.4103, 0, 0], ["Zr", "3g", 0.7502, 0, 0.5], ["Mn", "1a", 0, 0, 0], ["Ge", "2d", "1/3", "2/3", 0.5]], "relaxed_in": "r²SCAN", "starting_structure": "a calculated one from the Open Quantum Materials Database"}, "ground_state": {"method": "r²SCAN", "program": "dft", "energy_above_hull_meV_per_atom": 65, "magnetic_order": "ferromagnetic"}, "notes_on_the_results": {"notes": ["In this calculation it is a metal. The moment on Zr2 (0.12 μB) counts as induced, and not as a spin. Induced moments are by Hirshfeld's partitioning.", "All of one atom's couplings add up to: Mn +117 meV. The model fades them out between 12 and 24 Å, and each sum is of the faded ones, though the chief couplings are given whole.", "In the model this order is stable against every small turn, so no spiral, canting or other order lies lower.", "The magnons are from linear spin-wave theory without anisotropy. Their stiffness is the geometric mean of three principal values that run from 410 to 1100 meV Å². The higher magnons would be broadened by the electrons' spin flips.", "The response is on a k-mesh of 637 points, with a smearing of 0.1 eV.", "A metal's distant couplings converge slowly. In our test on 142 metals of up to 16 atoms, by the force theorem, a k-mesh 1.5 times as fine, with the couplings faded out by 36 Å, changed the mean-field temperature by a median 1%. It changed those stiffnesses and magnon speeds that we would give as values by a median 3%, and one in ten by over 14%, and it reversed the order's stability against small turns in 9 of the metals."]}, "run_times": {"this_property": ["r²SCAN single point (9 atoms, 112 k-points, spin-polarised, light settings): 14 s on 4 vCPUs (AMD EPYC).", "r²SCAN single point with exchange couplings (9 atoms, 637 k-points, spin-polarised): 4.5 min on 16 vCPUs (Intel Xeon).", "UppASD, classical Heisenberg Monte Carlo temperature scan with the model's ground state and spin waves (1 spin and 168 couplings per cell, supercells of some thousands of spins): 3.8 min on 2 vCPUs (AMD EPYC).", "Together these used 80 vCPU-minutes."]}}